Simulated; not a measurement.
{"formula": "SrPd3Al2", "space_group": "P6/mmm", "property": "surface energy and work function", "of": {"face": "(1 0 -1 1)", "terminations": ["Al, with Pd at 0.51 Å beneath it as cut", "SrPd2, with Al at 1.02 Å beneath it as cut"]}, "method": {"name": "r²SCAN on a slab", "program": "dft", "known_error": "In our r²SCAN tests, work functions were 0.2 eV too low on average and up to 0.7 (37 faces of 16 crystals), and five elements' mean surface energies within 21% of measurement; compounds' are untested."}, "notes": ["The surface stress is rough: in our test on one face of a metal, it went from 0.8 to 1.9 N/m with the mesh and the thickness.", "The slab's two sides differ, so its energy and stress are their means, and any pair of numbers is in the order of the terminations.", "The slab is bare and stoichiometric. A learned potential (PET-OMat) chose its cut and starting positions, from which r²SCAN relaxed it, with its middle held. A reconstruction may have been missed, and no other thickness was tried."], "values": {"mean_surface_energy_J_per_m2": 1.37, "work_function_eV": [4.24, 3.08], "mean_tensile_surface_stress_averaged_over_directions_N_per_m": 0.8, "outer_atoms_move_out_from_slab_middle_A": [{"Al": -0.12}, {"Pd": -0.22, "Sr": -0.02}]}, "structure": {"cell": {"a": 5.712, "c": 3.919}, "sites": [["Sr", "1a", 0, 0, 0], ["Pd", "3g", 0.5, 0, 0.5], ["Al", "2c", "1/3", "2/3", 0]], "relaxed_in": "r²SCAN", "starting_structure": "a calculated one from the Open Quantum Materials Database", "slab": {"atoms": 30, "thickness_A": 15.4, "surface_cell": {"a": 5.71, "b": 6.93, "gamma": 65.7}}}, "ground_state": {"method": "r²SCAN", "program": "dft", "energy_above_hull_meV_per_atom": 0, "magnetic_order": "none"}, "notes_on_the_results": {"notes": ["The cut breaks 16.6 Pd–Al (2.56 Å), 16.6 Sr–Pd (3.46 Å), 8.3 Sr–Al (3.30 Å), 5.5 Pd–Pd (2.86 Å) and 2.8 Sr–Sr (3.92 Å) bonds per nm², for the two new faces together.", "Another cut of this face gives 1.39 J/m², as the mean of its two sides.", "Another cut of this face gives 1.41 J/m²."]}, "run_times": {"this_property": ["The learned potential PET-OMat, first guess at the structure, which DFT may not use (6 atoms): 8 s on 4 vCPUs (Intel Xeon).", "The learned potential PET-OMat, screening and relaxations of candidate slabs, 4 runs (at most 112 atoms): from 32 s (1 face) to 3.2 min (11 faces) on 16 vCPUs, summing to 5.1 min.", "r²SCAN relaxation in a fixed cell, 7 runs (cell with vacuum): from 38 s (24 atoms, 49 k-points, 4 steps) to 3.2 min (60 atoms, 21 k-points, 4 steps) on 16 vCPUs (Intel Xeon), summing to 11 min.", "r²SCAN single point, 11 runs: from 18 s (24 atoms, 100 k-points, cell with vacuum) to 3.7 min (60 atoms, 48 k-points, cell with vacuum) on 16 vCPUs (Intel Xeon), summing to 15 min.", "r²SCAN single point, 3 runs (6 atoms): from 14 s (1,700 k-points) to 61 s (2,200 k-points) on 4 vCPUs (Intel Xeon), summing to 2.2 min.", "Together these used 8.4 vCPU-hours.", "These runs were for 7 cuts of its faces together."]}}